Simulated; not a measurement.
{"property": "core-level binding energies and their shifts (XPS)", "surface": "bare amorphous Al₂O₃", "species": "SiCl4 (silicon tetrachloride), after a reaction on the surface. It is split into Cl2Si (bonded to the surface's O) and 2 × Cl (bonded to the surface's Al). Within the adsorbate 2 Si–Cl bonds opened. Within the slab 1 Al–O bond opened and 2 Al–O bonds formed.", "structure_from": "r²SCAN+rVV10 in our DFT code relaxed it, after a search with a learned potential. That search was for the whole adsorbate and met this product on the way, so other products may lie lower, and the barrier to it wasn't calculated. In that functional it lies at -3.03 eV from the clean slab and the free adsorbate.", "series": ["Core levels of the products of the adsorption of the chlorosilanes on bare amorphous Al₂O₃, changing the number of Cl", "Core levels of the products of the adsorption of the compounds MCl4 on bare amorphous Al₂O₃, changing the central atom M", "Core levels of the products of the adsorption of SiCl4 on bare Al₂O₃, changing its form and face", "Core levels of the products of the adsorption of SiCl4 on amorphous Al₂O₃, changing how the surface is ended"], "slab": "The slab was cut from a glass that the learned potential PET-MAD-S 1.6 quenched from the melt, and that r²SCAN+rVV10 relaxed to zero stress. Its lower part is held, and carries three split water molecules. That potential placed the water, and annealed the slab, and r²SCAN+rVV10 then chose among several forms. Here its cell has 36 Al, 57 O, 6 H, Si and 4 Cl in all, on 1.11 nm², which makes 0.90 of the added species per nm². This is one patch of 1.1 nm² of one glass, whose sites differ from each other and from other patches'.", "definition": "A binding energy is the energy that takes one electron out of that atom's core shell, with the other electrons relaxed and the nuclei held, as in the main line of an X-ray photoelectron spectrum (XPS). It counts from the clean face's vacuum level, with the substrate's own lines held where they are on the clean face, as spectra are aligned in practice. A measured spectrum counts from the sample's Fermi level, and so lies several eV lower, so it's the distances between the lines here, the substrate's included, that compare with one. A shift is this line less the other, so that a positive one is a higher binding energy. Its initial-state part is the change in the depth of the shell's Kohn–Sham level without a hole, and its final-state part is the rest, which is negative where the hole is better screened. Satellites, multiplets and vibrations are left out.", "method": "Plane-wave PAW DFT in VASP 6.6.1, in r²SCAN, HSE06 and PBEsol, all on that one structure, with a cutoff of 450 eV, real-space projectors, Gaussian smearing of 0.05 eV, the Γ point, and the Coulomb kernel cut off across the vacuum. The PAW files are Al_GW, O, H, Si_GW and Cl_GW. Each energy is the difference of two self-consistent total energies, with and without the hole (ΔSCF). The hole is spherical and has no spin, and the rest of the core is frozen. The runs have no spin. The electron leaves the slab. Our own classical correction turns the thin slab, with a hole in every cell, into a thick solid with one hole. It treats the hole as a charge in a layered dielectric (after Komsa and Pasquarello, Phys. Rev. Lett. 110, 095505, 2013), whose permittivity is the slab's own answer to a field in r²SCAN. With a hole the bands' fillings are held, with few or no empty bands, so VASP's warnings of too few bands and of their order are expected. The energy is minimised until a step gains under 3 meV, or for at most 16 steps (twice, if those still gain over 30), in PBEsol from the ground state's orbitals, and then in each other functional from the last one's. That aims at the state which grows out of the ground state, though where the hole pulls an empty level down, electrons can drift into it. Charges are Bader's, from critic2, and count the hole's own. They're only a rough guide to a shift, since a hole makes its atom's basin swell, and the border between two atoms of one element moves easily. So a species' gain of Bader electrons overstates what the hole draws from the slab, most of all where its atom is bonded to the surface. A bond here is a distance within about 0.4 Å of the sum of two covalent radii.", "scale": "The calculation gives only differences, so each functional is made to match one measured line of each element, which no shift depends on: Si 2p3/2 at 107.1 eV in SiH4 gas (our estimate from the 107.3 eV that Ozaki et al., 2016 give for Si 2p, which we take for the doublet's centre); Cl 2p3/2 at 207.39 eV in HCl gas (as given by Beach, 1985); O 1s at 539.9 eV in H2O gas (as given by Ozaki et al., 2016); Al 2p3/2 at 72.7 eV from the Fermi level in aluminium (as given by Preobrajenski et al., 2021), with HSE06 made to match r²SCAN on AlCl3 gas instead. ", "known_errors": "Our lab check was on OH, water and small molecules on oxides, half of them on TiO₂. r²SCAN missed 14 measured shifts between two lines of one element in one sample by 0.30 eV on average, or 11% of their mean size (HSE06 by 0.31 eV and PBEsol by 0.29 eV), and by 1.1 at most, and had the right sign in 14 of the 14 of 0.2 eV or more. It missed 4 distances between lines of unlike elements by 0.34 eV on average, or 0.16% (HSE06 by 0.26 eV and PBEsol by 0.53 eV), and by 0.5 at most. That met our own marks. It had no case like this one, with such a species on this sort of substrate, so these values' errors may be larger. The scale of Al is set in a metallic crystal, and carries over to other materials less well. On such scales r²SCAN's binding energies of gases were off from measurements by -0.1 to +0.1 eV for Sn, -1.2 to -0.3 eV for Ti, -1.1 to -0.3 eV for Cr, +0.3 to +0.4 eV for Fe and +0.2 to +0.9 eV for Co (at most 0.3%), and no other element was tested. A distance between such a line and another element's has that error too, and shifts between like compounds should be surer. On the molecules by which we chose the PAW files, r²SCAN's shifts differed on average from those of all-electron PySCF, whose whole core relaxes, by 0.18 eV for Si (7%; 6 molecules; 0.11 eV in the final-state part alone), 0.09 eV for Cl (3%; 7 molecules; 0.03 eV in the final-state part alone), 0.03 eV for O (2%; 8 molecules; 0.05 eV in the final-state part alone) and 0.15 eV for Al (6%; 6 molecules; 0.09 eV in the final-state part alone). In tests on a few insulators and semiconductors, a line moved by 0.03 eV on average and 0.16 at most with the holes twice as far apart, at the same coverage (21 holes, in PBEsol); by 0.03 eV on average and 0.10 at most with a thicker slab (9 holes, in PBEsol); by 0.01 eV on average and 0.08 at most with a finer k-mesh (15 holes, in PBEsol); by 0.03 eV on average and 0.13 at most with a cutoff of 600 eV and exact projectors (9 holes, in r²SCAN). Between our thin slabs of one compound, the distance of the substrate's own lines from each other varies by up to about 0.4 eV (0.7 in SrTiO₃). No shift of a surface species from a free molecule was checked against measurements, and such a one also has the error of the face's vacuum level. The lines are for this coverage, and include the field of the species in the other cells. In three PBEsol tests outside metals, a quarter of the coverage moved a line by 0.14 to 0.37 eV, or 14 to 27% of the species' change to the vacuum level. A line also depends on its structure: bonds 0.02 Å shorter moved one molecule's Hf 4f by 0.22 eV.", "not_calculated": "The lines of 2 further sorts of atom in or beside the species.", "substrate": {"about": "Its own lines are of a hole on one atom near the clean slab's middle, which is only 4 Å under its outermost atoms, moved by their initial-state shifts to the mean of that element's atoms there.", "binding_energy_eV": {"Al 2p3/2": {"r²SCAN": 80.01, "HSE06": 79.96, "PBEsol": 79.77}, "O 1s": {"r²SCAN": 536.87, "HSE06": 536.83, "PBEsol": 536.89}}, "standard_deviation_of_those_atoms'_levels_in_r²SCAN_eV": {"Al": 0.31, "O": 0.49}, "electronic_permittivity_in_the_slab's_middle_in_r²SCAN": 2.8, "change_of_the_vacuum_level_from_the_clean_face's_in_r²SCAN_eV": -0.06}, "lines": [{"line": "Si 2p3/2", "atom": "Si1", "which_is": "Si in Cl2Si, bonded to 2 Cl, and to 2 O of the surface", "atoms_like_it_with_itself": 1, "bond_lengths_ang": {"Cl": [2.0, 2.01], "surface O": [1.64, 1.65]}, "height_over_the_clean_face's_outermost_heavy_atom_ang": 1.1, "binding_energy_eV": {"r²SCAN": 109.73, "HSE06": 109.79, "PBEsol": 109.46}, "shifts": [{"from": "free SiCl4's Si bonded to 4 Cl", "eV": {"r²SCAN": -0.47, "HSE06": -0.49, "PBEsol": -0.53}, "initial-state_part_in_r²SCAN_eV": 0.13, "final-state_part_in_r²SCAN_eV": -0.6}], "in_r²SCAN": {"bader_charge_without_and_with_the_hole_e": [3.05, 2.86], "species'_gain_of_bader_electrons_with_the_hole": 0.4, "correction_for_the_hole's_images_already_included_eV": 2.98}}, {"line": "Cl 2p3/2", "atom": "Cl2", "which_is": "Cl, bonded to Al of the surface", "atoms_like_it_with_itself": 2, "bond_lengths_ang": {"surface Al": [2.2]}, "height_over_the_clean_face's_outermost_heavy_atom_ang": 0.5, "binding_energy_eV": {"r²SCAN": 204.45, "HSE06": 204.44, "PBEsol": 204.46}, "shifts": [{"from": "free SiCl4's Cl bonded to Si", "eV": {"r²SCAN": -2.26, "HSE06": -2.28, "PBEsol": -2.23}, "initial-state_part_in_r²SCAN_eV": -1.23, "final-state_part_in_r²SCAN_eV": -1.03}], "in_r²SCAN": {"bader_charge_without_and_with_the_hole_e": [-0.81, 0.01], "species'_gain_of_bader_electrons_with_the_hole": 0.14, "range_of_the_like_atoms'_initial-state_shifts_from_this_one_eV": [0.0, 0.18], "correction_for_the_hole's_images_already_included_eV": 2.83}}, {"line": "Cl 2p3/2", "atom": "Cl3", "which_is": "Cl in Cl2Si, bonded to Si", "atoms_like_it_with_itself": 2, "bond_lengths_ang": {"Si": [2.01]}, "height_over_the_clean_face's_outermost_heavy_atom_ang": 2.4, "binding_energy_eV": {"r²SCAN": 206.52, "HSE06": 206.53, "PBEsol": 206.45}, "shifts": [{"from": "free SiCl4's Cl bonded to Si", "eV": {"r²SCAN": -0.2, "HSE06": -0.19, "PBEsol": -0.25}, "initial-state_part_in_r²SCAN_eV": 0.5, "final-state_part_in_r²SCAN_eV": -0.7}], "in_r²SCAN": {"bader_charge_without_and_with_the_hole_e": [-0.72, 0.06], "species'_gain_of_bader_electrons_with_the_hole": 0.15, "range_of_the_like_atoms'_initial-state_shifts_from_this_one_eV": [0.0, 0.15], "correction_for_the_hole's_images_already_included_eV": 3.1}}, {"line": "O 1s", "atom": "O4", "which_is": "surface O bonded to 2 Al, and to Si of the species", "atoms_like_it_with_itself": 2, "bond_lengths_ang": {"Al": [1.86, 1.86], "species Si": [1.64]}, "height_over_the_clean_face's_outermost_heavy_atom_ang": -0.3, "binding_energy_eV": {"r²SCAN": 538.57, "HSE06": 538.56, "PBEsol": 538.56}, "shifts": [{"from": "the substrate's own line", "eV": {"r²SCAN": 1.7, "HSE06": 1.73, "PBEsol": 1.67}, "initial-state_part_in_r²SCAN_eV": 1.58, "final-state_part_in_r²SCAN_eV": 0.12}], "in_r²SCAN": {"bader_charge_without_and_with_the_hole_e": [-1.66, -0.97], "correction_for_the_hole's_images_already_included_eV": 2.83}}, {"line": "Al 2p3/2", "atom": "Al5", "which_is": "surface Al bonded to 4 O, and to Cl of the species", "atoms_like_it_with_itself": 1, "bond_lengths_ang": {"O": [1.8, 1.84, 1.86, 1.9], "species Cl": [2.2]}, "height_over_the_clean_face's_outermost_heavy_atom_ang": -1.0, "binding_energy_eV": {"r²SCAN": 80.76, "HSE06": 80.71, "PBEsol": 80.47}, "shifts": [{"from": "the substrate's own line", "eV": {"r²SCAN": 0.74, "HSE06": 0.75, "PBEsol": 0.7}, "initial-state_part_in_r²SCAN_eV": 0.75, "final-state_part_in_r²SCAN_eV": -0.01}], "in_r²SCAN": {"bader_charge_without_and_with_the_hole_e": [2.48, 2.87], "correction_for_the_hole's_images_already_included_eV": 2.72}}, {"line": "Al 2p3/2", "atom": "Al6", "which_is": "surface Al bonded to 3 O, and to Cl of the species", "atoms_like_it_with_itself": 1, "bond_lengths_ang": {"O": [1.72, 1.79, 1.81], "species Cl": [2.13]}, "height_over_the_clean_face's_outermost_heavy_atom_ang": -0.2, "binding_energy_eV": {"r²SCAN": 80.63, "HSE06": 80.6, "PBEsol": 80.39}, "shifts": [{"from": "the substrate's own line", "eV": {"r²SCAN": 0.61, "HSE06": 0.63, "PBEsol": 0.62}, "initial-state_part_in_r²SCAN_eV": 0.5, "final-state_part_in_r²SCAN_eV": 0.11}], "in_r²SCAN": {"bader_charge_without_and_with_the_hole_e": [2.46, 2.85], "correction_for_the_hole's_images_already_included_eV": 2.82}}, {"line": "Al 2p3/2", "atom": "Al7", "which_is": "surface Al bonded to 4 O", "atoms_like_it_with_itself": 1, "bond_lengths_ang": {"O": [1.74, 1.77, 1.79, 1.81]}, "height_over_the_clean_face's_outermost_heavy_atom_ang": -2.4, "binding_energy_eV": {"r²SCAN": 80.64, "HSE06": 80.61, "PBEsol": 80.37}, "shifts": [{"from": "the substrate's own line", "eV": {"r²SCAN": 0.62, "HSE06": 0.65, "PBEsol": 0.6}, "initial-state_part_in_r²SCAN_eV": 0.55, "final-state_part_in_r²SCAN_eV": 0.07}], "in_r²SCAN": {"bader_charge_without_and_with_the_hole_e": [2.48, 2.94], "correction_for_the_hole's_images_already_included_eV": 2.63}}], "agreement_of_the_functionals": {"shifts_whose_sign_they_agree_on": 7, "shifts_whose_sign_they_disagree_on": 0, "their_mean_span": "0.05 eV, or 5% of the shifts' mean size"}, "clean_face's_top_atoms'_binding_energies_in_r²SCAN_eV": ["O bonded to 3 Al, 0.7 Å deep: 536.45", "O bonded to 3 Al, 1.3 Å deep: 537.56", "Al bonded to 4 O, 1.8 Å deep: 80.06", "O bonded to 2 Al, 1.2 Å deep: 535.84", "O bonded to 2 Al, 0.9 Å deep: 536.95", "Al bonded to 5 O, 0.9 Å deep: 79.80", "Al bonded to 5 O, 2.2 Å deep: 80.39", "Al bonded to 3 O, 0.5 Å deep: 79.98"], "structure": {"about": "In Å, with z along the outward normal. The atoms with lines are numbered, and the rest of the species and the slab's nearest atoms follow.", "cell_ang": [[10.363, 0.0, 0.0], [-0.074, 10.699, 0.0], [0.0, 0.0, 23.0]], "atoms": ["Si1 0.00 0.00 0.00", "Cl2 -1.60 -3.32 -0.61", "Cl3 -1.53 0.15 1.29", "O4 -0.43 -0.81 -1.36", "Al5 -0.23 -2.50 -2.11", "Al6 1.79 1.97 -1.30", "Al7 1.25 -0.36 -3.45", "Cl 1.59 -0.88 0.84", "Cl 2.96 2.18 0.46", "O 0.12 1.44 -0.81", "O 2.35 3.22 -2.34", "O 1.38 -1.99 -2.86", "O 2.24 0.56 -2.31", "O 1.33 -0.39 -5.24", "O 0.38 -4.14 -2.51", "O -0.23 0.66 -3.63", "Al -1.27 0.60 -2.23", "O -1.30 -2.23 -3.65", "O -2.83 -0.34 -2.32", "Al 0.16 1.05 -5.43", "Al 1.90 -3.66 -3.54", "Al 3.93 0.41 -2.77", "Al -0.88 -5.11 -3.13", "O 1.62 2.23 -4.77", "Al 4.11 3.43 -2.57", "Al -2.99 -1.82 -3.28", "O 3.98 0.62 -4.54", "O -3.97 -3.21 -2.66", "Al -0.73 -3.13 -5.16", "Al 2.50 -0.98 -6.41", "O -2.45 -5.81 -2.62", "O 0.95 -3.53 -5.06", "O 5.00 1.79 -2.31"]}, "run_times": ["the ground state of a slab in VASP, in PBEsol and then r²SCAN and then HSE06, with its answer to a field (104 atoms): 989 s on 16 vCPUs (AMD EPYC).", "a core hole of a slab in VASP, in PBEsol and then r²SCAN and then HSE06, 7 runs (104 atoms): 256 to 478 s each on 16 vCPUs (AMD EPYC, Intel Xeon)."]}